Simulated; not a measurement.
{"formula": "Ba6PdS5", "space_group": "C2/m", "property": "Bader charges", "method": {"name": "r²SCAN+rVV10, with Bader's analysis of the density", "program": "our DFT code", "known_error": "In our tests on over 100 crystals, our DFT code's and VASP's mean charges of an element differed by 0.01 e in the median, and by about 0.3 e at most, in perchlorates, where our DFT code's match a calculation with all the electrons."}, "notes": ["A Bader charge is not an oxidation state: in a salt it's usually smaller, and in an alloy it also counts how the atoms share the space.", "Our own script averages the atoms' charges, and gives any maximum of the density on a bond between two like atoms of a non-metal or metalloid to those atoms.", "The remaining notes are on the crystal's structure and ground state.", "The gap in r²SCAN+rVV10 is typically 20 to 30% too narrow, by our tests."], "values": {"mean_charges_e": {"Ba": 1.43, "Pd": -1.27, "S": -1.46}, "mean_basin_volumes_Å3": {"Ba": 27.9, "Pd": 39.6, "S": 37.3}}, "structure": {"cell": {"a": 7.839, "b": 13.577, "c": 7.838, "beta": 109.48}, "sites": [["Ba", "4i", 0.2517, 0, 0.7485], ["Ba", "8j", 0.2488, 0.3323, 0.7495], ["Pd", "2a", 0, 0, 0], ["S", "2d", 0, 0.5, 0.5], ["S", "4g", 0, 0.3335, 0], ["S", "4h", 0, 0.167, 0.5]], "relaxed_in": "r²SCAN+rVV10", "starting_structure": "a calculated one from the Alexandria database"}, "ground_state": {"method": "r²SCAN+rVV10", "program": "our DFT code", "energy_above_hull_meV_per_atom": 41, "magnetic_order": "none"}, "run_times": {"this_property": ["Our DFT code, r²SCAN+rVV10 single point with Bader charges (12 atoms, 5×5×5 k-mesh): 11 s on 16 vCPUs (AMD EPYC)."]}}